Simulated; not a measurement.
{"material": "ScPd₃ on Si(110)", "family": "metallic compounds on silicon and germanium", "design": {"semiconductor": "Si", "face": "(110)", "contact": "ScPd3"}, "name": "ScPd₃ on Si(110)", "semiconductor": "Si", "semiconductor_face": "(110)", "contact": "ScPd3", "contact_structure": "relaxed from COD 1523568", "contact_space_group": "Pm-3m", "spin": "none, so any magnetic order is left out", "terminating_element": null, "segregated_element": null, "method": "Periodic cells of alternating semiconductor and contact, each with two interfaces and its own orientation of the contact, which takes the strain. The learned potential PET-MAD chose each cell's endings and arrangement. Our DFT code then relaxed all but the semiconductor's middle in r²SCAN (PAW, 480 eV). A barrier joins r²SCAN's Fermi level to the bulk's HSE06 band edges through the electrostatic potential in that middle, with spin–orbit coupling in the valence edge. It and the interface energy are means of the cell's two interfaces. The interface energy is against the bulk semiconductor and the strained contact, whose strain energy is the learned potential's, at the chemical potentials given, which are in the middle of any range that is left free, and against the pure element for any added atoms. That with no reservoir has each cell at the potentials that favour it least, of those that the two crystals allow. A relaxation has settled once its forces are under 0.12 eV/Å and the next step promises under 0.03 eV, or once they are under 0.35 eV/Å and two steps have gained under 0.03 eV.", "check_against_measurements": {"summary": "This method failed its comparison with measurements on such contacts. Against published barriers of 12 compound contacts on Si and Ge, half of them sputtered nitrides and most with one reading, it was 0.30 eV off (root mean square). The difference between two contacts was 0.36 eV off, which is worse than the 0.26 eV of predicting none, and had the right sign in only 7 of 18 pairs that differ by 0.2 eV or more. Three of the nitrides, including the worst miss, had an amorphous layer at the interface, which the calculation lacks, but it fails without them too. SiGe and interface energies are unchecked. So these values are this method's, and aren't known to be a real contact's.", "properties": {}}, "notes": ["every interface is clean and at 0 K; the search lets the outer 3 to 4 Å of each crystal mix, which for a reactive metal can take up most or all of the contact, as that may be only 11 Å thick", "the search is short and can miss the lowest arrangement, and the barriers have no image lowering or band bending", "the k-mesh is shifted to leave out the zone's centre, so states at a band's very edge aren't sampled; a negative barrier means that the Fermi level lies in the band, and its size is rough", "VASP supplied the band edges' small steps from the k-mesh to the true extrema, and the spin–orbit shift"], "caution": "Some of these results are doubtful; see the notes after them.", "electron_barrier_eV": 0.59, "hole_barrier_eV": 0.53, "hse06_band_gap_eV": 1.12, "interface_energy_J_per_m2": -0.05, "interface_energy_with_no_reservoir_J_per_m2": 0.52, "values_are": "means over the cells", "cells_without_a_result": 0, "barrier_standard_error_eV": 0.08, "barrier_standard_error_is": "from the 0.14 eV by which such a contact's cells usually scatter", "chemical_potentials_against_the_elements_eV": {"Si": 0.0, "Sc": -1.77, "Pd": -0.59}, "cells": [{"contact_face": "(110)", "contact_strains_percent": [-3.2, -3.2], "area_angstrom2": 62.8, "formula": "Pd42Sc13Si78", "electron_barrier_eV": 0.55, "hole_barrier_eV": 0.57, "interface_energy_J_per_m2": -0.07, "depth_of_the_deepest_atom_whose_bonding_differs_from_the_bulks_angstrom": 3.7, "k_mesh": [4, 4, 1], "largest_force_eV_per_angstrom": 0.047, "relaxation_settled": true, "thickest_mixed_layer_angstrom": 4.3, "contact_atoms": 55, "contact_atoms_over_3.6_angstrom_from_the_semiconductors": 18, "structure_from_the_learned_potential": {"lattice_angstrom": [[3.846, 5.44, 0.0], [-7.693, 5.44, 0.0], [-1.229, 3.314, 37.739]], "species": ["Pd", "Pd", "Pd", "Pd", "Pd", "Pd", "Sc", "Sc", "Pd", "Sc", "Si", "Si", "Pd", "Pd", "Si", "Pd", "Pd", "Pd", "Pd", "Pd", "Si", "Si", "Si", "Pd", "Si", "Si", "Si", "Si", "Si", "Si", "Si", "Si", "Si", "Si", "Si", "Si", "Si", "Si", "Si", "Si", "Si", "Si", "Si", "Si", "Si", "Si", "Si", "Si", "Si", "Si", "Si", "Si", "Si", "Si", "Si", "Si", "Si", "Si", "Si", "Si", "Si", "Si", "Si", "Si", "Si", "Si", "Si", "Si", "Si", "Si", "Si", "Si", "Si", "Si", "Si", "Si", "Si", "Si", "Si", "Si", "Si", "Si", "Si", "Si", "Si", "Si", "Si", "Si", "Si", "Si", "Pd", "Sc", "Si", "Si", "Pd", "Pd", "Pd", "Pd", "Si", "Pd", "Pd", "Si", "Pd", "Si", "Sc", "Pd", "Sc", "Si", "Sc", "Pd", "Pd", "Pd", "Pd", "Pd", "Pd", "Sc", "Sc", "Sc", "Pd", "Pd", "Pd", "Pd", "Pd", "Pd", "Pd", "Pd", "Pd", "Sc", "Sc", "Sc", "Pd", "Pd", "Pd"], "cartesian_positions_angstrom": [[-2.731, 4.801, -16.049], [1.233, 1.878, -15.976], [-3.989, 8.343, -15.979], [-0.124, 5.66, -15.895], [-5.256, 3.954, -15.845], [2.53, 6.386, -15.731], [-3.108, 2.511, -14.529], [1.52, 4.035, -14.447], [-2.085, 7.21, -14.427], [-4.597, 6.03, -14.23], [-1.545, 4.972, -14.04], [0.329, 1.436, -13.839], [-3.33, 9.903, -13.79], [2.15, 6.087, -12.816], [-1.264, 8.733, -12.766], [-0.765, 3.261, -12.671], [-0.67, 6.303, -12.082], [-3.173, 4.675, -12.026], [-5.934, 7.729, -11.919], [-3.115, 7.613, -11.731], [-4.39, 9.647, -11.582], [-2.688, 2.401, -11.475], [0.866, 4.446, -11.429], [-5.893, 4.974, -11.324], [-1.931, 6.74, -9.787], [-3.849, 5.363, -9.728], [-5.688, 6.875, -9.688], [-0.024, 0.073, -9.599], [0.078, 5.482, -9.491], [-1.924, 1.475, -9.45], [-1.924, 8.131, -7.807], [-3.87, 4.085, -7.732], [-5.756, 8.161, -7.706], [-3.832, 9.52, -7.718], [0.019, 4.076, -7.62], [-1.924, 2.8, -7.577], [-1.93, 6.816, -5.815], [-5.762, 6.798, -5.777], [-1.909, 1.353, -5.739], [-3.852, 5.436, -5.79], [0.014, -0.013, -5.777], [0.003, 5.465, -5.741], [-3.846, 4.08, -3.846], [-3.846, 9.519, -3.846], [0.0, 4.08, -3.846], [-1.923, 8.159, -3.846], [1.923, 2.72, -3.846], [-1.923, 2.72, -3.846], [-1.923, 6.8, -1.923], [-5.77, 6.8, -1.923], [-1.923, 1.36, -1.923], [-3.846, 5.44, -1.923], [0.0, 0.0, -1.923], [0.0, 5.44, -1.923], [-3.846, 4.08, 0.0], [-3.846, 9.519, 0.0], [0.0, 4.08, 0.0], [-1.923, 8.159, 0.0], [1.923, 2.72, 0.0], [-1.923, 2.72, 0.0], [-1.923, 6.8, 1.923], [-5.77, 6.8, 1.923], [-1.923, 1.36, 1.923], [-3.846, 5.44, 1.923], [0.0, 0.0, 1.923], [0.0, 5.44, 1.923], [-3.846, 4.08, 3.846], [-3.846, 9.519, 3.846], [0.0, 4.08, 3.846], [-1.923, 8.159, 3.846], [1.923, 2.72, 3.846], [-1.923, 2.72, 3.846], [-1.92, 6.817, 5.777], [-5.758, 6.785, 5.773], [-1.948, 1.356, 5.786], [-3.831, 5.438, 5.807], [-0.006, 0.014, 5.747], [-0.024, 5.441, 5.738], [-0.036, 4.006, 7.579], [-3.836, 9.496, 7.621], [1.912, 2.748, 7.671], [-1.87, 8.216, 7.697], [-1.96, 2.662, 7.762], [-3.81, 4.152, 7.825], [-7.675, 5.465, 9.482], [0.012, 5.264, 9.503], [-1.721, 6.861, 9.645], [-3.846, 5.79, 9.68], [-5.888, 7.044, 9.712], [1.875, 6.757, 9.757], [-4.601, 3.606, 10.382], [2.145, 4.068, 11.475], [-2.766, 9.984, 11.413], [-0.616, 3.947, 11.408], [0.096, 1.621, 11.695], [-2.438, 5.44, 11.751], [-2.495, 2.43, 11.84], [-5.04, 6.242, 11.954], [-1.182, 7.502, 12.109], [-3.296, 8.32, 13.01], [0.038, 5.624, 13.083], [2.354, 6.235, 13.391], [-4.273, 3.997, 13.501], [-5.214, 7.292, 14.021], [-0.531, 3.214, 14.299], [2.04, 4.13, 14.458], [-6.774, 5.047, 14.474], [0.516, 7.562, 14.697], [-2.366, 6.268, 14.566], [2.493, 6.466, 15.88], [-2.575, 4.145, 15.965], [-0.094, 5.443, 15.93], [-3.871, 8.027, 15.925], [-1.312, 8.731, 15.996], [-6.479, 7.225, 16.02], [0.537, 7.573, 17.656], [-4.553, 5.702, 17.4], [1.875, 4.032, 17.445], [-0.64, 3.124, 17.487], [-2.068, 6.562, 17.443], [-3.263, 10.326, 17.321], [-0.089, 5.338, 18.921], [-1.389, 8.947, 18.916], [-6.441, 7.107, 18.885], [2.506, 6.245, 18.84], [-2.639, 4.379, 18.991], [-3.914, 8.035, 18.822], [-2.009, 6.649, 20.384], [-3.272, 10.37, 20.293], [-0.691, 2.989, 20.309], [0.524, 7.57, 20.441], [-4.531, 5.777, 20.414], [1.875, 3.97, 20.27]]}, "structure_relaxed_in_r2scan": {"lattice_angstrom": [[3.846, 5.44, 0.0], [-7.693, 5.44, 0.0], [-1.209, 3.327, 37.692]], "species": ["Pd", "Pd", "Pd", "Pd", "Pd", "Pd", "Sc", "Sc", "Pd", "Sc", "Si", "Si", "Pd", "Pd", "Si", "Pd", "Pd", "Pd", "Pd", "Pd", "Si", "Si", "Si", "Pd", "Si", "Si", "Si", "Si", "Si", "Si", "Si", "Si", "Si", "Si", "Si", "Si", "Si", "Si", "Si", "Si", "Si", "Si", "Si", "Si", "Si", "Si", "Si", "Si", "Si", "Si", "Si", "Si", "Si", "Si", "Si", "Si", "Si", "Si", "Si", "Si", "Si", "Si", "Si", "Si", "Si", "Si", "Si", "Si", "Si", "Si", "Si", "Si", "Si", "Si", "Si", "Si", "Si", "Si", "Si", "Si", "Si", "Si", "Si", "Si", "Si", "Si", "Si", "Si", "Si", "Si", "Pd", "Sc", "Si", "Si", "Pd", "Pd", "Pd", "Pd", "Si", "Pd", "Pd", "Si", "Pd", "Si", "Sc", "Pd", "Sc", "Si", "Sc", "Pd", "Pd", "Pd", "Pd", "Pd", "Pd", "Sc", "Sc", "Sc", "Pd", "Pd", "Pd", "Pd", "Pd", "Pd", "Pd", "Pd", "Pd", "Sc", "Sc", "Sc", "Pd", "Pd", "Pd"], "cartesian_positions_angstrom": [[-2.725, 4.769, -16.021], [1.193, 1.89, -15.949], [-4.002, 8.331, -15.915], [-0.145, 5.636, -15.854], [-5.265, 3.906, -15.814], [2.505, 6.4, -15.707], [-3.141, 2.504, -14.498], [1.549, 4.044, -14.474], [-2.112, 7.199, -14.374], [-4.618, 5.999, -14.245], [-1.577, 4.986, -13.994], [0.326, 1.406, -13.806], [-3.317, 9.897, -13.76], [2.126, 6.077, -12.804], [-1.272, 8.728, -12.711], [-0.758, 3.251, -12.685], [-0.684, 6.323, -12.038], [-3.174, 4.682, -12.01], [-5.939, 7.73, -11.93], [-3.146, 7.607, -11.683], [-4.404, 9.644, -11.574], [-2.699, 2.412, -11.478], [0.862, 4.455, -11.444], [-5.905, 4.995, -11.289], [-1.929, 6.718, -9.748], [-3.822, 5.337, -9.704], [-5.632, 6.864, -9.702], [-0.026, 0.088, -9.606], [0.089, 5.486, -9.479], [-1.915, 1.482, -9.445], [-1.914, 8.14, -7.807], [-3.859, 4.073, -7.716], [-5.74, 8.161, -7.726], [-3.823, 9.534, -7.722], [0.03, 4.069, -7.616], [-1.916, 2.792, -7.563], [-1.928, 6.816, -5.821], [-5.757, 6.8, -5.787], [-1.903, 1.349, -5.733], [-3.848, 5.436, -5.792], [0.019, -0.011, -5.775], [0.007, 5.465, -5.745], [-3.846, 4.08, -3.846], [-3.846, 9.519, -3.846], [0.0, 4.08, -3.846], [-1.923, 8.159, -3.846], [1.923, 2.72, -3.846], [-1.923, 2.72, -3.846], [-1.923, 6.8, -1.923], [-5.77, 6.8, -1.923], [-1.923, 1.36, -1.923], [-3.846, 5.44, -1.923], [0.0, 0.0, -1.923], [0.0, 5.44, -1.923], [-3.846, 4.08, 0.0], [-3.846, 9.519, 0.0], [0.0, 4.08, 0.0], [-1.923, 8.159, 0.0], [1.923, 2.72, 0.0], [-1.923, 2.72, 0.0], [-1.923, 6.8, 1.923], [-5.77, 6.8, 1.923], [-1.923, 1.36, 1.923], [-3.846, 5.44, 1.923], [0.0, 0.0, 1.923], [0.0, 5.44, 1.923], [-3.846, 4.08, 3.846], [-3.846, 9.519, 3.846], [0.0, 4.08, 3.846], [-1.923, 8.159, 3.846], [1.923, 2.72, 3.846], [-1.923, 2.72, 3.846], [-1.92, 6.826, 5.78], [-5.75, 6.788, 5.769], [-1.942, 1.358, 5.787], [-3.824, 5.439, 5.802], [-0.0, 0.02, 5.737], [-0.024, 5.447, 5.738], [-0.026, 4.024, 7.592], [-3.837, 9.51, 7.61], [1.92, 2.752, 7.654], [-1.866, 8.228, 7.699], [-1.95, 2.668, 7.757], [-3.804, 4.155, 7.811], [-7.67, 5.469, 9.483], [0.006, 5.291, 9.526], [-1.74, 6.874, 9.657], [-3.844, 5.781, 9.646], [-5.865, 7.043, 9.697], [1.874, 6.768, 9.749], [-4.631, 3.626, 10.426], [2.152, 3.974, 11.478], [-2.786, 10.0, 11.429], [-0.628, 3.967, 11.434], [0.064, 1.609, 11.656], [-2.449, 5.455, 11.798], [-2.484, 2.431, 11.838], [-5.061, 6.253, 11.951], [-1.195, 7.499, 12.128], [-3.313, 8.329, 13.014], [0.034, 5.62, 13.106], [2.338, 6.212, 13.385], [-4.271, 3.977, 13.499], [-5.186, 7.262, 14.037], [-0.546, 3.196, 14.342], [2.009, 4.101, 14.461], [-6.768, 5.02, 14.511], [0.51, 7.567, 14.712], [-2.357, 6.268, 14.568], [2.49, 6.419, 15.881], [-2.596, 4.16, 15.954], [-0.086, 5.411, 15.934], [-3.877, 8.037, 15.938], [-1.312, 8.743, 15.997], [-6.478, 7.221, 16.015], [0.545, 7.563, 17.656], [-4.549, 5.705, 17.426], [1.869, 4.027, 17.457], [-0.66, 3.111, 17.452], [-2.052, 6.562, 17.424], [-3.257, 10.333, 17.326], [-0.074, 5.316, 18.91], [-1.385, 8.938, 18.901], [-6.444, 7.129, 18.875], [2.514, 6.242, 18.844], [-2.636, 4.38, 18.962], [-3.907, 8.04, 18.812], [-2.002, 6.644, 20.348], [-3.267, 10.378, 20.281], [-0.7, 2.994, 20.309], [0.536, 7.57, 20.414], [-4.526, 5.768, 20.387], [1.878, 3.966, 20.295]]}}, {"contact_face": "(100)", "contact_strains_percent": [2.7, -3.2], "area_angstrom2": 62.8, "formula": "Pd48Sc12Si82", "electron_barrier_eV": 0.5, "hole_barrier_eV": 0.62, "interface_energy_J_per_m2": 0.07, "depth_of_the_deepest_atom_whose_bonding_differs_from_the_bulks_angstrom": 3.9, "k_mesh": [6, 2, 1], "largest_force_eV_per_angstrom": 0.095, "relaxation_settled": true, "thickest_mixed_layer_angstrom": 2.9, "contact_atoms": 60, "contact_atoms_over_3.6_angstrom_from_the_semiconductors": 28, "structure_from_the_learned_potential": {"lattice_angstrom": [[0.0, 5.44, 0.0], [-11.539, 0.0, 0.0], [-1.06, -1.333, 39.728]], "species": ["Sc", "Sc", "Pd", "Pd", "Sc", "Sc", "Pd", "Pd", "Pd", "Pd", "Pd", "Pd", "Pd", "Pd", "Pd", "Pd", "Si", "Si", "Si", "Si", "Si", "Si", "Pd", "Pd", "Si", "Si", "Si", "Si", "Si", "Si", "Si", "Si", "Si", "Si", "Si", "Si", "Si", "Si", "Si", "Si", "Si", "Si", "Si", "Si", "Si", "Si", "Si", "Si", "Si", "Si", "Si", "Si", "Si", "Si", "Si", "Si", "Si", "Si", "Si", "Si", "Si", "Si", "Si", "Si", "Si", "Si", "Si", "Si", "Si", "Si", "Si", "Si", "Si", "Si", "Si", "Si", "Si", "Si", "Si", "Si", "Si", "Si", "Si", "Si", "Si", "Si", "Si", "Si", "Si", "Si", "Si", "Si", "Si", "Si", "Pd", "Pd", "Si", "Pd", "Pd", "Pd", "Pd", "Pd", "Si", "Pd", "Pd", "Si", "Pd", "Si", "Si", "Si", "Pd", "Sc", "Pd", "Pd", "Pd", "Sc", "Sc", "Sc", "Pd", "Pd", "Pd", "Pd", "Pd", "Pd", "Pd", "Pd", "Sc", "Sc", "Sc", "Sc", "Pd", "Pd", "Pd", "Pd", "Pd", "Pd", "Pd", "Pd", "Pd", "Pd", "Pd", "Pd"], "cartesian_positions_angstrom": [[-8.158, 2.057, -17.372], [-5.276, 4.753, -17.37], [-5.25, 2.06, -17.344], [-8.183, 4.756, -17.345], [-2.412, 2.059, -17.289], [-11.032, 4.749, -17.287], [-2.382, 4.762, -17.217], [-11.068, 2.049, -17.221], [-6.719, 0.686, -15.393], [-6.719, 3.405, -15.337], [-3.904, 0.688, -15.233], [-9.536, 0.684, -15.236], [-3.857, 3.374, -15.127], [-9.582, 3.435, -15.133], [-0.954, 0.683, -15.056], [-0.949, 3.405, -14.965], [-5.446, 1.972, -13.85], [-7.993, 4.843, -13.855], [-10.776, 1.963, -13.681], [-2.668, 4.85, -13.674], [-11.02, 4.825, -13.666], [-2.415, 1.986, -13.659], [-5.46, 4.841, -13.132], [-7.982, 1.968, -13.129], [-5.707, 2.749, -11.644], [-7.726, 4.068, -11.651], [-9.731, 2.566, -11.533], [-3.715, 4.254, -11.527], [-1.941, 2.735, -11.472], [-11.501, 4.088, -11.475], [-7.684, 5.424, -9.678], [-5.761, 1.387, -9.677], [-9.619, 1.301, -9.584], [-3.823, 0.075, -9.578], [-1.899, 1.38, -9.568], [-0.004, 5.438, -9.567], [-5.77, 2.722, -7.723], [-7.68, 4.087, -7.724], [-9.6, 2.719, -7.698], [-3.848, 4.089, -7.697], [-1.919, 2.74, -7.66], [-11.529, 4.07, -7.662], [-1.925, 1.354, -5.76], [-9.602, 1.364, -5.77], [-5.77, 1.368, -5.784], [0.01, 0.01, -5.759], [-7.686, -0.003, -5.783], [-3.854, 0.002, -5.768], [0.0, 4.08, -3.846], [-7.693, 4.08, -3.846], [-3.846, 4.08, -3.846], [-9.616, 2.72, -3.846], [-5.77, 2.72, -3.846], [-1.923, 2.72, -3.846], [-9.616, 1.36, -1.923], [-5.77, 1.36, -1.923], [-1.923, 1.36, -1.923], [-7.693, 0.0, -1.923], [-3.846, 0.0, -1.923], [0.0, 0.0, -1.923], [-7.693, 4.08, 0.0], [-3.846, 4.08, 0.0], [0.0, 4.08, 0.0], [-5.77, 2.72, 0.0], [-1.923, 2.72, 0.0], [-9.616, 2.72, 0.0], [-5.77, 1.36, 1.923], [-1.923, 1.36, 1.923], [-9.616, 1.36, 1.923], [-3.846, 0.0, 1.923], [0.0, 0.0, 1.923], [-7.693, 0.0, 1.923], [-3.846, 4.08, 3.846], [0.0, 4.08, 3.846], [-7.693, 4.08, 3.846], [-1.923, 2.72, 3.846], [-9.616, 2.72, 3.846], [-5.77, 2.72, 3.846], [-1.892, 1.356, 5.789], [-9.641, 1.357, 5.77], [-5.789, 1.344, 5.732], [0.014, -0.045, 5.812], [-7.733, 0.005, 5.763], [-3.831, 0.03, 5.754], [-7.769, 4.106, 7.708], [-5.763, 2.82, 7.559], [-3.808, 4.12, 7.678], [0.048, 4.024, 7.788], [-1.914, 2.678, 7.757], [-9.569, 2.539, 7.83], [-8.289, 0.767, 9.036], [-6.067, 1.46, 9.418], [-3.939, 5.375, 9.7], [-11.131, -0.145, 9.803], [-8.953, 4.063, 10.028], [-6.175, 4.461, 9.821], [-1.836, 1.414, 9.812], [-11.151, 2.278, 10.048], [-4.005, 2.386, 10.305], [-1.798, 4.397, 10.378], [-9.035, 1.08, 11.337], [-6.598, 2.357, 11.628], [-6.954, 5.271, 12.028], [-4.417, 4.72, 12.076], [-10.938, 4.413, 12.152], [-8.656, 3.396, 12.335], [-1.885, 2.166, 12.25], [-10.941, 1.929, 12.547], [-4.424, 2.162, 12.624], [-1.935, 4.917, 12.666], [-6.06, 0.831, 14.084], [-9.019, 0.585, 14.285], [-0.491, 0.686, 14.315], [-3.388, 3.478, 14.389], [-9.418, 3.328, 14.499], [-6.423, 3.536, 14.421], [-0.614, 3.4, 14.696], [-3.33, 0.731, 14.689], [-4.921, 4.824, 16.375], [-2.002, 2.077, 16.515], [-10.663, 4.787, 16.457], [-7.755, 2.045, 16.305], [-7.778, 4.794, 16.349], [-4.909, 2.12, 16.375], [-1.989, 4.802, 16.502], [-10.674, 2.009, 16.484], [-6.319, 3.428, 18.414], [-3.49, 0.719, 18.48], [-0.531, 3.427, 18.496], [-9.221, 0.708, 18.444], [-6.349, 0.718, 18.383], [-3.462, 3.449, 18.442], [-0.594, 0.704, 18.49], [-9.186, 3.426, 18.398], [-4.885, 4.796, 20.438], [-2.022, 2.076, 20.485], [-10.676, 4.79, 20.446], [-7.772, 2.073, 20.396], [-7.77, 4.794, 20.404], [-4.882, 2.082, 20.43], [-2.021, 4.793, 20.496], [-10.676, 2.068, 20.439]]}, "structure_relaxed_in_r2scan": {"lattice_angstrom": [[0.0, 5.44, 0.0], [-11.539, 0.0, 0.0], [-1.061, -1.327, 39.7]], "species": ["Sc", "Sc", "Pd", "Pd", "Sc", "Sc", "Pd", "Pd", "Pd", "Pd", "Pd", "Pd", "Pd", "Pd", "Pd", "Pd", "Si", "Si", "Si", "Si", "Si", "Si", "Pd", "Pd", "Si", "Si", "Si", "Si", "Si", "Si", "Si", "Si", "Si", "Si", "Si", "Si", "Si", "Si", "Si", "Si", "Si", "Si", "Si", "Si", "Si", "Si", "Si", "Si", "Si", "Si", "Si", "Si", "Si", "Si", "Si", "Si", "Si", "Si", "Si", "Si", "Si", "Si", "Si", "Si", "Si", "Si", "Si", "Si", "Si", "Si", "Si", "Si", "Si", "Si", "Si", "Si", "Si", "Si", "Si", "Si", "Si", "Si", "Si", "Si", "Si", "Si", "Si", "Si", "Si", "Si", "Si", "Si", "Si", "Si", "Pd", "Pd", "Si", "Pd", "Pd", "Pd", "Pd", "Pd", "Si", "Pd", "Pd", "Si", "Pd", "Si", "Si", "Si", "Pd", "Sc", "Pd", "Pd", "Pd", "Sc", "Sc", "Sc", "Pd", "Pd", "Pd", "Pd", "Pd", "Pd", "Pd", "Pd", "Sc", "Sc", "Sc", "Sc", "Pd", "Pd", "Pd", "Pd", "Pd", "Pd", "Pd", "Pd", "Pd", "Pd", "Pd", "Pd"], "cartesian_positions_angstrom": [[-8.146, 2.058, -17.363], [-5.294, 4.754, -17.36], [-5.263, 2.06, -17.33], [-8.177, 4.751, -17.331], [-2.403, 2.063, -17.314], [-11.047, 4.75, -17.312], [-2.372, 4.757, -17.208], [-11.078, 2.054, -17.21], [-6.722, 0.686, -15.366], [-6.723, 3.406, -15.303], [-3.92, 0.676, -15.274], [-9.524, 0.697, -15.279], [-3.841, 3.375, -15.13], [-9.605, 3.437, -15.132], [-0.954, 0.686, -15.077], [-0.953, 3.405, -14.905], [-5.419, 1.964, -13.872], [-8.028, 4.849, -13.872], [-10.763, 1.926, -13.673], [-2.683, 4.884, -13.668], [-10.999, 4.87, -13.653], [-2.446, 1.942, -13.65], [-5.47, 4.865, -13.063], [-7.98, 1.945, -13.066], [-5.696, 2.756, -11.653], [-7.753, 4.052, -11.654], [-9.759, 2.56, -11.532], [-3.69, 4.25, -11.53], [-1.937, 2.714, -11.486], [-11.511, 4.096, -11.488], [-7.686, 5.412, -9.689], [-5.767, 1.394, -9.689], [-9.627, 1.293, -9.586], [-3.825, 0.075, -9.584], [-1.898, 1.381, -9.564], [-0.015, 5.427, -9.564], [-5.775, 2.718, -7.726], [-7.681, 4.087, -7.726], [-9.6, 2.716, -7.704], [-3.856, 4.088, -7.703], [-1.923, 2.74, -7.661], [-11.532, 4.065, -7.663], [-1.927, 1.355, -5.763], [-9.604, 1.365, -5.773], [-5.77, 1.366, -5.785], [0.009, 0.008, -5.762], [-7.688, -0.003, -5.784], [-3.854, -0.002, -5.772], [0.0, 4.08, -3.846], [-7.693, 4.08, -3.846], [-3.846, 4.08, -3.846], [-9.616, 2.72, -3.846], [-5.77, 2.72, -3.846], [-1.923, 2.72, -3.846], [-9.616, 1.36, -1.923], [-5.77, 1.36, -1.923], [-1.923, 1.36, -1.923], [-7.693, 0.0, -1.923], [-3.846, 0.0, -1.923], [0.0, 0.0, -1.923], [-7.693, 4.08, 0.0], [-3.846, 4.08, 0.0], [0.0, 4.08, 0.0], [-5.77, 2.72, 0.0], [-1.923, 2.72, 0.0], [-9.616, 2.72, 0.0], [-5.77, 1.36, 1.923], [-1.923, 1.36, 1.923], [-9.616, 1.36, 1.923], [-3.846, 0.0, 1.923], [0.0, 0.0, 1.923], [-7.693, 0.0, 1.923], [-3.846, 4.08, 3.846], [0.0, 4.08, 3.846], [-7.693, 4.08, 3.846], [-1.923, 2.72, 3.846], [-9.616, 2.72, 3.846], [-5.77, 2.72, 3.846], [-1.862, 1.351, 5.781], [-9.606, 1.348, 5.745], [-5.757, 1.35, 5.742], [0.045, -0.044, 5.799], [-7.689, 0.006, 5.776], [-3.803, 0.023, 5.757], [-7.718, 4.135, 7.739], [-5.719, 2.798, 7.59], [-3.756, 4.095, 7.666], [0.088, 4.039, 7.779], [-1.851, 2.655, 7.755], [-9.506, 2.577, 7.753], [-8.368, 0.89, 9.076], [-6.098, 1.387, 9.416], [-3.936, 5.332, 9.696], [-11.241, -0.141, 9.816], [-9.023, 4.142, 9.93], [-6.186, 4.42, 9.849], [-1.893, 1.392, 9.828], [-11.222, 2.267, 10.142], [-4.062, 2.311, 10.355], [-1.86, 4.358, 10.46], [-9.086, 1.06, 11.411], [-6.647, 2.328, 11.622], [-6.97, 5.269, 12.065], [-4.428, 4.712, 12.12], [-10.984, 4.388, 12.164], [-8.687, 3.451, 12.26], [-1.927, 2.122, 12.314], [-10.955, 1.948, 12.613], [-4.468, 2.243, 12.663], [-1.967, 4.921, 12.715], [-6.083, 0.829, 14.085], [-9.084, 0.611, 14.374], [-0.528, 0.673, 14.327], [-3.39, 3.499, 14.42], [-9.415, 3.35, 14.451], [-6.448, 3.541, 14.45], [-0.621, 3.398, 14.725], [-3.375, 0.756, 14.71], [-4.938, 4.829, 16.381], [-2.01, 2.08, 16.522], [-10.661, 4.798, 16.441], [-7.762, 2.054, 16.291], [-7.78, 4.799, 16.361], [-4.93, 2.124, 16.374], [-2.0, 4.808, 16.504], [-10.663, 2.019, 16.452], [-6.334, 3.444, 18.446], [-3.493, 0.726, 18.488], [-0.544, 3.436, 18.506], [-9.224, 0.712, 18.461], [-6.348, 0.732, 18.386], [-3.481, 3.453, 18.427], [-0.579, 0.711, 18.47], [-9.204, 3.426, 18.385], [-4.888, 4.805, 20.431], [-2.022, 2.081, 20.455], [-10.679, 4.792, 20.438], [-7.778, 2.077, 20.384], [-7.778, 4.796, 20.391], [-4.886, 2.09, 20.425], [-2.023, 4.798, 20.464], [-10.678, 2.067, 20.432]]}}, {"contact_face": "(110)", "contact_strains_percent": [-3.2, -3.2], "area_angstrom2": 41.8, "formula": "Pd29Sc8Si52", "electron_barrier_eV": 0.73, "hole_barrier_eV": 0.39, "interface_energy_J_per_m2": -0.14, "k_mesh": [4, 4, 1], "largest_force_eV_per_angstrom": 0.088, "relaxation_settled": true, "thickest_mixed_layer_angstrom": 1.8, "contact_atoms": 37, "contact_atoms_over_3.6_angstrom_from_the_semiconductors": 16, "structure_from_the_learned_potential": {"lattice_angstrom": [[3.846, 5.44, 0.0], [-3.846, 5.44, 0.0], [1.868, 1.791, 38.04]], "species": ["Sc", "Sc", "Pd", "Pd", "Pd", "Pd", "Pd", "Pd", "Si", "Si", "Pd", "Pd", "Si", "Si", "Si", "Si", "Si", "Si", "Si", "Si", "Si", "Si", "Si", "Si", "Si", "Si", "Si", "Si", "Si", "Si", "Si", "Si", "Si", "Si", "Si", "Si", "Si", "Si", "Si", "Si", "Si", "Si", "Si", "Si", "Si", "Si", "Si", "Si", "Si", "Si", "Si", "Si", "Si", "Si", "Si", "Si", "Si", "Si", "Si", "Si", "Pd", "Pd", "Pd", "Pd", "Si", "Si", "Pd", "Sc", "Sc", "Pd", "Pd", "Pd", "Pd", "Sc", "Sc", "Pd", "Pd", "Pd", "Pd", "Pd", "Pd", "Sc", "Sc", "Pd", "Pd", "Pd", "Pd", "Pd", "Pd"], "cartesian_positions_angstrom": [[0.019, 9.24, -15.331], [0.019, 3.798, -15.229], [0.018, 6.537, -15.282], [0.018, 1.116, -15.234], [-1.959, 5.157, -13.703], [1.992, 5.156, -13.704], [1.815, 7.855, -13.447], [-1.776, 7.855, -13.447], [0.019, 6.264, -12.943], [0.019, 1.21, -12.868], [0.014, 4.068, -11.877], [0.014, 9.77, -11.825], [-1.995, 3.023, -11.185], [2.021, 3.023, -11.186], [0.009, 5.338, -9.789], [0.01, -0.001, -9.728], [1.902, 6.776, -9.553], [-1.881, 6.777, -9.553], [0.007, 9.55, -7.738], [0.006, 4.073, -7.756], [-1.932, 2.722, -7.664], [1.943, 2.722, -7.664], [-1.913, 6.795, -5.757], [1.922, 6.796, -5.757], [-3.843, 5.443, -5.783], [0.003, 5.425, -5.799], [0.0, 9.519, -3.846], [0.0, 4.08, -3.846], [1.923, 2.72, -3.846], [-1.923, 2.72, -3.846], [-1.923, 6.8, -1.923], [1.923, 6.8, -1.923], [-3.846, 5.44, -1.923], [0.0, 5.44, -1.923], [0.0, 9.519, 0.0], [0.0, 4.08, 0.0], [-1.923, 8.159, 0.0], [-1.923, 2.72, 0.0], [-1.923, 6.8, 1.923], [1.923, 6.8, 1.923], [-3.846, 5.44, 1.923], [0.0, 5.44, 1.923], [0.0, 9.519, 3.846], [0.0, 4.08, 3.846], [-1.923, 8.159, 3.846], [-1.923, 2.72, 3.846], [-1.926, 6.809, 5.781], [1.92, 6.775, 5.729], [-3.842, 5.431, 5.789], [-0.012, 5.431, 5.79], [-1.93, 2.706, 7.615], [1.916, 2.733, 7.715], [0.015, 9.512, 7.734], [-0.027, 4.074, 7.736], [1.917, 6.674, 9.417], [-1.934, 6.841, 9.673], [0.002, 10.802, 9.738], [-0.015, 5.363, 9.745], [1.892, 3.364, 11.153], [1.893, 8.054, 11.266], [0.161, 9.656, 11.868], [0.262, 1.522, 11.865], [-0.224, 4.216, 11.874], [-0.324, 6.963, 11.874], [3.142, 5.653, 13.671], [0.644, 5.65, 13.677], [-1.956, 5.572, 13.905], [1.889, 2.949, 14.014], [-1.954, 2.787, 14.053], [-0.037, 4.223, 15.5], [-0.033, 9.664, 15.498], [-0.061, 6.978, 15.543], [-0.007, 1.537, 15.544], [-1.956, 5.596, 17.021], [1.889, 5.607, 16.988], [1.89, 2.906, 16.961], [-1.958, 2.878, 16.953], [-0.043, 6.967, 18.437], [-0.03, 1.528, 18.437], [-0.041, 4.25, 18.43], [-0.031, 9.69, 18.43], [-1.958, 2.881, 19.85], [1.889, 2.885, 19.853], [-1.96, 5.601, 19.9], [1.887, 5.607, 19.896], [-0.025, 4.247, 21.361], [-0.05, 9.687, 21.362], [-0.037, 1.528, 21.355], [-0.037, 6.968, 21.355]]}, "structure_relaxed_in_r2scan": {"lattice_angstrom": [[3.846, 5.44, 0.0], [-3.846, 5.44, 0.0], [1.902, 1.71, 37.96]], "species": ["Sc", "Sc", "Pd", "Pd", "Pd", "Pd", "Pd", "Pd", "Si", "Si", "Pd", "Pd", "Si", "Si", "Si", "Si", "Si", "Si", "Si", "Si", "Si", "Si", "Si", "Si", "Si", "Si", "Si", "Si", "Si", "Si", "Si", "Si", "Si", "Si", "Si", "Si", "Si", "Si", "Si", "Si", "Si", "Si", "Si", "Si", "Si", "Si", "Si", "Si", "Si", "Si", "Si", "Si", "Si", "Si", "Si", "Si", "Si", "Si", "Si", "Si", "Pd", "Pd", "Pd", "Pd", "Si", "Si", "Pd", "Sc", "Sc", "Pd", "Pd", "Pd", "Pd", "Sc", "Sc", "Pd", "Pd", "Pd", "Pd", "Pd", "Pd", "Sc", "Sc", "Pd", "Pd", "Pd", "Pd", "Pd", "Pd"], "cartesian_positions_angstrom": [[0.002, 9.256, -15.271], [0.002, 3.815, -15.257], [0.002, 6.544, -15.212], [0.002, 1.103, -15.204], [-1.926, 5.166, -13.662], [1.928, 5.166, -13.662], [1.912, 7.881, -13.503], [-1.908, 7.881, -13.503], [0.001, 6.466, -12.855], [0.002, 1.075, -12.845], [0.0, 4.186, -11.842], [0.0, 9.662, -11.836], [-1.934, 2.985, -11.228], [1.935, 2.985, -11.228], [-0.0, 5.365, -9.741], [0.0, -0.055, -9.735], [1.916, 6.764, -9.556], [-1.916, 6.765, -9.554], [-0.0, 9.536, -7.717], [-0.0, 4.083, -7.724], [-1.927, 2.72, -7.658], [1.927, 2.72, -7.656], [-1.92, 6.796, -5.752], [1.92, 6.798, -5.752], [-3.847, 5.44, -5.778], [0.001, 5.43, -5.784], [0.0, 9.519, -3.846], [0.0, 4.08, -3.846], [1.923, 2.72, -3.846], [-1.923, 2.72, -3.846], [-1.923, 6.8, -1.923], [1.923, 6.8, -1.923], [-3.846, 5.44, -1.923], [0.0, 5.44, -1.923], [0.0, 9.519, 0.0], [0.0, 4.08, 0.0], [-1.923, 8.159, 0.0], [-1.923, 2.72, 0.0], [-1.923, 6.8, 1.923], [1.923, 6.8, 1.923], [-3.846, 5.44, 1.923], [0.0, 5.44, 1.923], [0.0, 9.519, 3.846], [0.0, 4.08, 3.846], [-1.923, 8.159, 3.846], [-1.923, 2.72, 3.846], [-1.923, 6.805, 5.774], [1.92, 6.777, 5.724], [-3.842, 5.432, 5.787], [-0.008, 5.429, 5.789], [-1.927, 2.712, 7.595], [1.92, 2.74, 7.691], [0.014, 9.517, 7.725], [-0.02, 4.076, 7.728], [1.921, 6.678, 9.392], [-1.927, 6.825, 9.648], [0.007, 10.83, 9.717], [-0.012, 5.391, 9.718], [1.912, 3.263, 11.168], [1.912, 7.997, 11.279], [0.162, 9.622, 11.82], [0.256, 1.483, 11.925], [-0.185, 4.182, 11.819], [-0.28, 6.921, 11.921], [3.13, 5.559, 13.642], [0.683, 5.56, 13.645], [-1.938, 5.514, 13.865], [1.907, 2.852, 14.022], [-1.94, 2.728, 14.011], [-0.041, 4.164, 15.465], [0.006, 9.604, 15.465], [-0.034, 6.895, 15.515], [-0.002, 1.455, 15.514], [-1.942, 5.527, 17.022], [1.905, 5.533, 17.008], [1.905, 2.843, 16.898], [-1.941, 2.789, 16.898], [-0.027, 6.894, 18.401], [-0.011, 1.454, 18.401], [-0.023, 4.172, 18.383], [-0.014, 9.612, 18.383], [-1.942, 2.818, 19.82], [1.904, 2.818, 19.819], [-1.942, 5.532, 19.876], [1.904, 5.533, 19.861], [-0.016, 4.168, 21.337], [-0.023, 9.607, 21.337], [-0.022, 1.468, 21.325], [-0.016, 6.908, 21.325]]}}], "notes_on_the_results": {"notes": ["in all of its cells the two crystals have mixed, so the interface isn't abrupt: the barrier there is that of the mixed layer found, and not of the contact's own crystal and face, and the interface energy includes the heat of that reaction, as far as this thin cell and short search let it go", "the search could add or remove atoms at the chemical potentials given, as if from a reservoir, and the interface energy includes what that gained; had the two crystals been their only source, with pure elements left over, the same cells would give 0.52 J/m², or less if those elements reacted in turn"]}, "run_times": ["structure search with the learned potential PET-MAD, 3 runs (89 to 142 atoms): 606 to 904 s each on 16 vCPUs (AMD EPYC).", "r²SCAN relaxation in our DFT code, 3 runs (89 to 142 atoms): 105 to 330 s each on 16 vCPUs (AMD EPYC, Intel Xeon).", "r²SCAN single point in our DFT code (133 atoms): 373 s on 16 vCPUs (AMD EPYC).", "r²SCAN single point in our DFT code, 2 runs (89 to 142 atoms): 80 to 131 s each on 16 vCPUs (AMD EPYC, Intel Xeon)."]}